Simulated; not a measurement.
{"formula": "Na2InNpSe4", "space_group": "P2/m", "property": "band gap", "method": {"name": "HSE06, without phonons or spin–orbit coupling", "program": "dft", "known_error": "In our tests HSE06 left no gap in two magnets that are measured to have one of about 1 eV or more."}, "notes": ["The calculation keeps the crystal's symmetry, so it could miss a gap that needs orbitals or charges to order, or atoms to pair.", "The remaining notes are on the crystal's structure and ground state.", "A partly filled 5f shell has several states in r²SCAN, and a calculation can end in one that is up to 0.1 eV per atom above the lowest, with another gap and another ranking of the magnetic orders.", "The ground state's moments on neptunium are the spins alone, without the orbital moments that spin–orbit coupling brings. The real moments on neptunium, and their order, may be quite different, or they may vanish.", "r²SCAN puts the filled 5f levels of neptunium too high and the empty ones too low, which can close a gap, and then makes its magnetic order unreliable.", "r²SCAN+rVV10 can give a metal moments that are too large, or that the real one lacks, and can choose the wrong order."], "caution": "The crystal's structure or ground state is in some doubt; see the notes after the results.", "structure": {"cell": {"a": 7.198, "b": 4.09, "c": 7.279, "beta": 109.24}, "sites": [["Na", "1a", 0, 0, 0], ["Na", "1e", 0.5, 0.5, 0], ["In", "1f", 0, 0.5, 0.5], ["Np", "1g", 0.5, 0, 0.5], ["Se", "2m", 0.2293, 0, 0.7266], ["Se", "2n", 0.247, 0.5, 0.2623]], "relaxed_in": "r²SCAN+rVV10", "starting_structure": "a calculated one from the Alexandria database"}, "values": {"band_gap_eV": 0.0}, "ground_state": {"method": "r²SCAN+rVV10", "program": "dft", "energy_above_hull_meV_per_atom": 37, "band_gap_eV": 0.0, "band_gap_with_spin_orbit_eV": 0.0, "magnetic_order": "ferromagnetic", "kind_of_order_is_decided_in_this_method": false}, "notes_on_the_results": {"notes": ["The bands touch, cross or nearly do, so any gap is under 0.05 eV.", "The band edges aren't followed once the gap has closed, so how far the bands overlap or have crossed is unknown.", "It isn't counted as a half-metal in HSE06: the minority spin has a gap of 1.61 eV, but the Fermi level lies at or beyond its upper edge.", "The remaining notes are on the crystal's structure and ground state.", "The magnetic order is undecided, since the lowest states are too close to rank with confidence."]}, "run_times": {"this_property": ["HSE06 single point with band energies, 2 runs (8 atoms, 80 k-points, bands at 7 k-points, spin-polarised): 9.1 to 11 min each on 16 vCPUs (Intel Xeon).", "PBEsol+U single point, 4 runs (8 atoms, 12 k-points, spin-polarised): 12 to 61 s each on 4 vCPUs (Intel Xeon), summing to 2.1 min.", "PBEsol+U search for the lowest filling of the orbitals (8 atoms, 12 k-points, spin-polarised, light settings): 2.6 min on 4 vCPUs (Intel Xeon).", "Together these used 5.6 vCPU-hours."]}}